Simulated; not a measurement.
{"formula": "CsTlPb2Br6", "space_group": "R3", "property": "band gap", "method": {"name": "HSE06, without phonons or spin–orbit coupling, but for the values that name the coupling", "program": "dft", "known_error": "In our tests on 56 compounds of Tl, Pb or Bi, HSE06 without spin–orbit coupling missed the measured gap by 0.5 eV on average, and was usually too wide."}, "notes": ["HSE06's band edges were sought on its k-mesh, at points where the ground state's bands lie at or near their edges, and where its own levels pointed to a narrower gap. So a place that symmetry doesn't fix is usually taken from those bands, and is only rough.", "The change that spin–orbit coupling makes to the gap is from HSE06 made self-consistent with it.", "If this is a halide perovskite, its gap with the coupling is far too narrow: in our tests by 0.5 eV with germanium, and in static cubic cells by 1.1 to 2.1 with tin and 1.5 with lead.", "Coordinates of k are in the reciprocal axes of the conventional cell."], "values": {"band_gap_eV": 2.93, "gap_type": "indirect", "valence_top_at": "Γ", "conduction_bottom_at": "near k = (0.07, 0.02, 0)", "least_direct_gap_eV": 2.96, "least_direct_gap_at": "near k = (0.03, 0, 0.07)", "band_gap_with_spin_orbit_eV": 1.76, "gap_type_with_spin_orbit": "indirect, but nearly direct", "least_direct_gap_with_spin_orbit_eV": 1.77}, "structure": {"cell": {"a": 8.263, "c": 19.63}, "sites": [["Cs", "3a", 0, 0, 0], ["Tl", "3a", 0, 0, 0.473], ["Pb", "3a", 0, 0, 0.2529], ["Pb", "3a", 0, 0, 0.7581], ["Br", "9b", 0.0112, 0.4043, 0.5113], ["Br", "9b", 0.0186, 0.5805, 0.0143]], "relaxed_in": "r²SCAN+rVV10", "starting_structure": "a calculated one from the Alexandria database"}, "ground_state": {"method": "r²SCAN+rVV10", "program": "dft", "energy_above_hull_meV_per_atom": 51, "band_gap_eV": 2.61, "band_gap_with_spin_orbit_eV": 1.48, "magnetic_order": "none"}, "notes_on_the_results": {"notes": ["At their nearest, the two edges' k-points lie 0.07 Å⁻¹ apart."]}, "run_times": {"this_property": ["HSE06 single point with band energies, 2 runs (10 atoms): 25 s (2×2×2 k-mesh, bands at 4 k-points) and 32 s (3×3×3 k-mesh, bands at 3 k-points) on 16 vCPUs (Intel Xeon).", "HSE06+SOC single point with band energies (10 atoms, 2×2×2 k-mesh, bands at 4 k-points): 5.6 min on 16 vCPUs (Intel Xeon).", "Together these used 1.7 vCPU-hours."]}}